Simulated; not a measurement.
{"formula": "MgMn2V2O8", "space_group": "Amm2", "property": "effective masses", "method": {"name": "r²SCAN+U without spin–orbit coupling or phonons, as the bare bands' conductivity masses, averaged over each edge's carriers at 300 K", "program": "The DFT code and BoltzTraP2 26.3.1"}, "notes": ["A carrier's mass is the harmonic mean over directions.", "The distance to the next band is the least at one k-point, among the states within 0.1 eV of the edge.", "The moments are held in their order, which a real crystal may have lost at 300 K. Another order, even of nearly the same energy, can halve or double a heavy mass.", "These masses can depend strongly on the U, and with the same U two codes differed by a quarter in one of our tests. Real carriers in such a crystal may hop as small polarons, which are left out.", "The remaining notes are on the crystal's structure and ground state.", "In our tests on oxides of divalent Mn or Ni, the gap in r²SCAN with a U was mostly too narrow, by up to 1.8 eV.", "r²SCAN+U can choose the wrong magnetic order, or give one to a crystal that really has none."], "caution": "Some of these results are doubtful; see the notes after them.", "structure": {"cell": {"a": 6.418, "b": 5.751, "c": 8.754}, "sites": [["Mg", "2a", 0, 0, 0], ["Mn", "4c", 0.2586, 0, 0.3414], ["V", "2a", 0, 0, 0.6893], ["V", "2b", 0.5, 0, 0.9838], ["O", "4c", 0.2067, 0, 0.5769], ["O", "4c", 0.2753, 0, 0.0947], ["O", "4d", 0, 0.2372, 0.822], ["O", "4e", 0.5, 0.2424, 0.8709]], "relaxed_in": "r²SCAN+U (U = 1.7 eV on Mn and 1 eV on V)", "starting_structure": "a calculated one from the Materials Project"}, "values": {"electron_mass_mₑ": 3.9, "electron_masses_by_direction_mₑ": {"along c": 2.9, "along b": 3.2, "along a": 9.1}, "electron_density_of_states_mass_mₑ": 3.8, "effective_density_of_conduction_states_at_300_K_per_cm3": 1.8e+20, "distance_to_the_next_conduction_band_of_its_spin_eV": 0.05, "hole_mass_mₑ": 15, "hole_masses_by_direction_mₑ": {"along c": 11, "along b": 14, "along a": 23}, "hole_density_of_states_mass_mₑ": 13, "effective_density_of_valence_states_at_300_K_per_cm3": 1.2e+21, "distance_to_the_next_valence_band_of_its_spin_eV": 0.0}, "ground_state": {"method": "r²SCAN+U", "program": "dft", "energy_above_hull_meV_per_atom": 67, "magnetic_order": "antiferromagnetic"}, "notes_on_the_results": {"notes": ["Two bands of one spin meet at the valence top, to within 5 meV.", "The magnetic cell is twice as large as the crystal's primitive cell. That folds the bands, so the next band can be the same one, brought from another wavevector.", "The remaining notes are on the crystal's structure and ground state.", "Learned potentials relaxed some other structures of this formula and put them higher, and DFT didn't calculate them, so one may still be lower."], "on_the_method": {"known_error": "We have no test on magnets or on bands as narrow as its electrons' and holes', whose masses depend strongly on the functional and the U, and whose real carriers often hop as small polarons."}}, "run_times": {"this_property": ["r²SCAN+U single point with band energies, 4 runs (26 atoms, 120 k-points, spin-polarised): from 36 s (bands at 42 k-points) to 2.5 min (bands at 320 k-points) on 16 vCPUs (AMD EPYC), summing to 7.4 min.", "BoltzTraP2, band interpolation and Boltzmann transport (26 atoms, 20 bands, 210 irreducible k-points): 6 s on 4 vCPUs (AMD EPYC).", "Together these used 2.0 vCPU-hours."]}}